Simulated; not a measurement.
{"formula": "LiH", "space_group": "Fm-3m", "property": "the electronic and static permittivities, Born charges and optical vibrations at Γ", "method": {"name": "the dielectric response, starting from the crystal as relaxed in r²SCAN", "program": "our DFT code", "run_in": "r²SCAN", "as_run": ["Our DFT code calculated the response to a field and the vibrations at Γ by perturbation theory in r²SCAN, for the relaxed crystal. The k-mesh may be coarse for the vibrations. It wasn't refined further, since a small error in their forces would change the static permittivity by under 4%."], "by_quantity": ["birefringence: r²SCAN, of the electrons alone, at long wavelengths; in size", "refractive index: r²SCAN, of the electrons alone, at long wavelengths"], "in_general": "Perturbation theory gives the electronic permittivity and, except in most magnets, the Born charges. Where it can't take the ground state's functional, another stands in. Harmonic vibrations give the ions' part. Against measurements, r²SCAN's electronic permittivity was typically 5% off (HSE06's 2%), at worst 31% high or 66% low, and the top frequency 3%. Across 120 crystals, r²SCAN's static permittivity was typically 4% off below 20, and 21% above. Our DFT code gives the electrons' response and force constants. A repeat uses VASP. Our own scripts take slopes where runs give only forces or Berry phases, impose symmetry and sum rules, find the modes, and apply Gonze and Lee's formulas."}, "notes": ["Our DFT code calculated the response to a field and the vibrations at Γ by perturbation theory in r²SCAN, for the relaxed crystal. The k-mesh may be coarse for the vibrations. It wasn't refined further, since a small error in their forces would change the static permittivity by under 4%."], "structure": {"cell": {"a": 4.006}, "sites": [["Li", "4a", 0, 0, 0], ["H", "4b", 0.5, 0.5, 0.5]], "relaxed_in": "r²SCAN", "starting_structure": "a measured one, of the deuterated compound, from the Crystallography Open Database"}, "values": {"electronic_permittivity": 3.89, "static_permittivity": 13.4, "refractive_index": 1.972, "birefringence": 0, "lowest_optical_vibration_at_Γ_in_cm⁻¹": 604, "highest_vibration_at_Γ_without_the_longitudinal_shift_in_cm⁻¹": 604, "highest_vibration_at_Γ_with_the_longitudinal_shift_in_cm⁻¹": 1123}, "notes_on_the_results": {"notes": ["Electronic permittivity ε∞, with the ions held: 3.89. Well below the gap and above the vibrations, the mean gives a refractive index of 1.972.", "Born charges in e, as means over directions: Li +1.00, H −1.00.", "Static permittivity, with the ions free and the cell held: 13.4. The ions' part comes from the vibration at 604 cm⁻¹, whose kinetic energy is 87% H and 13% Li.", "Optical vibrations at Γ, without the longitudinal shift, in cm⁻¹: 604* (×3). Those marked * are infrared-active. With the field that a long polar wave brings, the highest frequency in any direction is 1123 cm⁻¹."]}, "run_times": {"this_calculation": ["Our DFT code, r²SCAN DFPT Γ-point phonons, permittivity and Born charges with their ground state (2 atoms, 8×8×8 k-mesh, 10×10×10 k-mesh for the field's response in a reduced basis, 14×14×14 k-mesh for the sum of the electric susceptibility): 6 s on 4 vCPUs (Intel Xeon)."]}}